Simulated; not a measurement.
{"formula": "C2H14Cl2CuN10O14", "space_group": "P-1", "property": "refractive index and optical absorption", "method": {"name": "r²SCAN+rVV10 by independent particles, moved to HSE06's gap, without excitons, local fields, phonons or spin–orbit coupling", "program": "dft", "known_error": "We have no test on magnets, and in our tests on 54 other crystals with direct gaps over 1.2 eV, it missed the refractive index measured below the gap by 3% on average."}, "notes": ["The onsets share the error of HSE06's gap. In our tests on nine magnetic oxides of copper, HSE06's gap was always wider than the measured one, by 1.4 eV on average.", "Coordinates of k are in the reciprocal axes of the conventional cell.", "The remaining notes are on the crystal's structure and ground state.", "Without a U, the gap in r²SCAN+rVV10 of a compound with moments on an open d shell can be several times too narrow.", "r²SCAN+rVV10 can choose the wrong magnetic order, or give one to a crystal that really has none."], "caution": "Some of these results are doubtful; see the notes after them.", "structure": {"cell": {"a": 7.426, "b": 7.713, "c": 7.786, "alpha": 71.86, "beta": 74.32, "gamma": 77.26}, "sites": [["Cu", "1a", 0, 0, 0], ["C", "2i", 0.0105, 0.3822, 0.7998], ["N", "2i", 0.0093, 0.4359, 0.2552], ["N", "2i", 0.104, 0.7249, 0.0569], ["N", "2i", 0.1592, 0.2876, 0.7123], ["N", "2i", 0.1919, 0.0947, 0.7774], ["N", "2i", 0.2565, 0.6434, 0.9536], ["H", "2i", 0.0802, 0.6281, 0.6307], ["H", "2i", 0.1292, 0.3612, 0.2018], ["H", "2i", 0.2001, 0.0401, 0.6711], ["H", "2i", 0.2489, 0.3521, 0.5921], ["H", "2i", 0.3217, 0.0587, 0.8108], ["H", "2i", 0.4127, 0.5757, 0.3407], ["H", "2i", 0.4606, 0.3794, 0.3119], ["Cl", "2i", 0.2724, 0.9522, 0.3054], ["O", "2i", 0.1319, 0.8373, 0.4229], ["O", "2i", 0.1912, 0.0874, 0.1582], ["O", "2i", 0.3019, 0.475, 0.9864], ["O", "2i", 0.3292, 0.0472, 0.4102], ["O", "2i", 0.347, 0.7511, 0.8223], ["O", "2i", 0.3704, 0.4562, 0.3848], ["O", "2i", 0.4357, 0.8376, 0.224]], "relaxed_in": "r²SCAN+rVV10", "starting_structure": "a measured one from the Crystallography Open Database"}, "values": {"refractive_index_at_long_wavelengths": 1.63, "electronic_permittivity": 2.66, "refractive_index_at_589_nm": 1.65, "refractive_index_at_589_nm_by_polarisation": {"at 35° from c": 1.49, "nearly perpendicular to the ac plane": 1.73, "at 51° from a": 1.73}, "birefringence_at_long_wavelengths": 0.226, "birefringence_at_589_nm": 0.241, "abbe_number": 48, "onset_of_direct_absorption_at_1_per_μm_eV": 5.28, "onset_above_band_gap_eV": 1.03, "onset_of_direct_absorption_at_10_per_μm_eV": 5.33, "direct_absorption_at_589_nm_per_μm": 0, "efficiency_of_an_ideal_solar_cell_0.5_μm_thick_by_direct_absorption_percent": 0.0}, "ground_state": {"method": "r²SCAN+rVV10", "program": "dft", "energy_above_hull_meV_per_atom": 492, "magnetic_order": "ferromagnetic", "kind_of_order_is_decided_in_this_method": false}, "notes_on_the_results": {"notes": ["Every transition is moved up by 2.32 eV, which makes the least direct gap 4.36 eV, as in HSE06. The band gap in HSE06 is 4.24 eV, and without a phonon or the flip of a spin nothing is absorbed between the two.", "The transition across r²SCAN+rVV10's least direct gap, at the zone-boundary point k = (0.5, 0.5, 0), is forbidden or nearly so: its Kane energy 2|p|²/m is under 0.01 eV. The first transition at that point whose mean Kane energy is 1 eV or more lies 1.96 eV higher.", "Direct absorption that is under 1 per μm, but can still matter in a thick piece, begins at the least direct gap of 4.36 eV.", "Some polarisation reaches 1 per μm at 4.37 eV, but from 4.42 to 5.26 eV none does, and only at 5.50 eV do they all. The first polarisation lies nearly perpendicular to the ab plane and the last at 36° from c, 48° apart. In between, the strongest absorption falls back to 0.00 per μm, at 4.58 eV.", "Up to 11 eV, the mean ε₂, smoothed by 0.1 eV, has 6 peaks, of which the lowest in energy and the most prominent are 0.45 at 5.4 eV, 2.2 at 7.0 eV, 1.9 at 7.7 eV and 1.8 at 9.0 eV.", "The shift exceeds the gap that it corrects, so the strength of the absorption near the edge is uncertain. Where that absorption is strong, the index is uncertain too, even at long wavelengths. In a magnet one shift for all transitions is crude, and those within an ion's own shell, which colour many such crystals, are missing. Local fields, which are strong in a molecule or a molecular ion, would lower the index most along its bonds, and can halve the birefringence, though they hardly changed a carbonate's.", "A weaker band lies below the main absorption, and the onset at 1 per μm may be either's.", "The remaining notes are on the crystal's structure and ground state.", "The magnetic order is undecided, since the lowest states are too close to rank with confidence. The spins lie 7.4 Å or more apart and hardly couple, so they would be paramagnetic at all but the lowest temperatures."]}, "run_times": {"this_property": ["HSE06 single point with band energies (43 atoms, 3×3×3 k-mesh, bands at 7 k-points, spin-polarised): 77 s on 16 vCPUs (Intel Xeon).", "r²SCAN+rVV10 single point with independent-particle optics (43 atoms, 96 k-points, 196 bands, k·p interpolation between the k-points, spin-polarised): 87 s on 16 vCPUs (AMD EPYC).", "r²SCAN+rVV10 single point with independent-particle optics (43 atoms, 96 k-points, 1 k-point for the optics, 56 empty bands, spin-polarised): 2.2 min on 16 vCPUs (Intel Xeon).", "Together these used 79 vCPU-minutes."]}}